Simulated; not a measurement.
{"formula": "Ta2MnFe5B2", "space_group": "P4/mbm", "property": "plasma frequency and Fermi velocity", "method": {"name": "r²SCAN", "program": "The DFT code and BoltzTraP2 26.3.1", "known_error": "In our tests on 28 metals, its plasma frequencies missed the measured ones by 13% in the median and were mostly too high, most of all in the magnets Fe and FeSn, at 1.7 and 2.6 times the measured."}, "notes": ["BoltzTraP2 interpolated the bands from 1830 irreducible k-points. The sums over the Fermi surface are at 300 K, without spin–orbit coupling, averaged over magnetic domains. The plasma frequency is Drude's, unscreened. All electrons are taken to have one mean free path λ, which isn't calculated. Correlations that make electrons heavier are left out.", "These are the figures of the magnetic order that is given, and can change much with that order.", "The remaining notes are on the crystal's structure and ground state.", "r²SCAN puts the magnetic metals Cr, Fe and Co too low in energy beside many of their compounds, so one that has been made can seem unstable, most of all where that element is among its competing phases.", "r²SCAN can give a metal moments that are too large, or that the real one lacks, and can choose the wrong order."], "values": {"plasma_frequency_eV": 2.73, "rms_fermi_velocity_1e5_m_per_s": 2.32, "resistivity_times_mean_free_path_1e-16_ohm_m2": 18.1, "lowest_plasma_frequency_eV": 1.96, "highest_plasma_frequency_eV": 3.83, "resistivity_times_mean_free_path_along_best_axis_1e-16_ohm_m2": 11.7, "resistivity_times_mean_free_path_along_worst_axis_1e-16_ohm_m2": 25.1}, "structure": {"cell": {"a": 8.501, "c": 3.023}, "sites": [["Ta", "4g", 0.1765, 0.6765, 0], ["Mn", "2a", 0, 0, 0], ["Fe", "2c", 0, 0.5, 0.5], ["Fe", "8j", 0.0669, 0.2179, 0.5], ["B", "4g", 0.3793, 0.8793, 0]], "relaxed_in": "r²SCAN", "starting_structure": "a calculated one from the Alexandria database"}, "ground_state": {"method": "r²SCAN", "program": "dft", "energy_above_hull_meV_per_atom": 149, "magnetic_order": "antiferromagnetic"}, "notes_on_the_results": {"notes": ["The plasma frequency is 1.96 eV in the ab plane and 3.83 along c, with a root mean square of 2.73. On their own k-mesh, these sums have 0.58 states per eV and atom at the Fermi level.", "The resistivity times λ is 25.1 × 10⁻¹⁶ Ω m² in the ab plane and 11.7 along c, with a harmonic mean of 18.1."]}, "run_times": {"this_property": ["r²SCAN single point with band energies, 12 runs (20 atoms, 400 k-points, spin-polarised): from 54 s (bands at 100 k-points) to 2.1 min (bands at 320 k-points) on 16 vCPUs (AMD EPYC), summing to 18 min.", "BoltzTraP2, band interpolation and Boltzmann transport, 4 runs (20 atoms, 26 bands): from 6 s (266 irreducible k-points) to 24 s (1,830 irreducible k-points) on 4 vCPUs (Intel Xeon), summing to 49 s.", "Together these used 4.8 vCPU-hours."]}}